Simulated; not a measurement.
{"step": "SiBrCl* → SiCl* + Br*", "face": "Mo₅Si₃(110)", "about": "Part of a network of reactions for the thermal atomic layer deposition of Mo5Si3 on itself. The slab was cut from the crystal at rev-vdW-DF2's lattice (a = 9.661, c = 4.905 Å), and is 6.8 Å thick, with its lowest 39% of atoms held and Si outermost. In rev-vdW-DF2 it had the lowest surface energy of 18 endings of 3 low-index faces that aren't polar, each in its smallest cell, at chemical potentials midway between those of the film's equilibria with its two neighbouring solids. In rev-vdW-DF2's tests of this slab with Cl, CO and an adatom, a finer k-mesh than the energies' moved an energy of adsorption by up to 0.01 eV (0.7%), a wider cell (where the site was the same) by 0.010 eV (0.5%), and more held layers by 0.11 eV (5.8%), where the percentages are of those energies' mean size.", "method": "Plane-wave PAW DFT in our DFT code. rev-vdW-DF2 made the structures and vibrations, from starts that learned potentials proposed, and r²SCAN+rVV10, optB88-vdW and RPBE are single points on those structures. optB88-vdW is close kin to rev-vdW-DF2, so their agreement shows little, and RPBE has no dispersion, so it binds large fragments too weakly. A star marks what is adsorbed. Each fragment is alone in its cell on a clean face, where a film that grows is crowded and rough. Energies are electronic, with no zero-point energy unless they say so. The slab is Mo30Si24, with its lowest 21 atoms held, in a cell of 1.01 nm² by 25 Å, with a dipole correction. Its k-mesh is 2×2 shifted for structures and 3×3 for energies, which are extrapolated from a Gaussian smearing of 0.2 eV. Each energy had a search for lower electronic states. rev-vdW-DF2's also tested for a magnet, and the other methods have spin only where it found one. Wavenumbers are with the slab held still, so by the reduced mass the stretch of a bond to one of its atoms is too low, by up to about half where that atom is much the lighter. Reactants and products are each at their lowest found, and apart, from runs that aren't among those timed here. Atoms count as bonded within 1.22 times the sum of their covalent radii plus 0.1 Å, and hollows of different stacking aren't told apart.", "search": "The learned potential PET-MAD began 18 scans and 40 guesses with the bonds half made, and refined the lowest, which it also tried at 24 other places. Another learned potential climbed from 32 copies of the lowest tops. DFT tried 1 of the lowest paths, and a lower one may exist. Moves between sites and conformers are taken to be faster than the step. One calculator jumped between all these structures, which is the likely cause of any warning on its trajectory's energy.", "known_errors": ["Against 15 barriers of small molecules on Ru, Rh, Ir and NiAl, derived from measurements (three are those of functionals that match molecular beams, one of them RPBE), the mean absolute error was 0.41 eV (46% of the mean size) in rev-vdW-DF2, 0.50 (55%) in r²SCAN+rVV10, 0.35 (39%) in optB88-vdW and 0.16 (18%) in RPBE. On average rev-vdW-DF2 put the 7 from the gas 0.56 eV (77%) too low, the 5 splittings on the surface 0.29 eV (31%) too low and the 3 recombinations 0.28 eV (22%) too high. In rev-vdW-DF2, 29 differences between them of over 0.2 eV (0.87 on average) were 58% off, and 86% had the right sign. So rev-vdW-DF2 missed our pass mark (0.2 eV and 25%, with differences under 50% off and 85% right in sign). RPBE met it. Trends between faces are barely tested. No measured case had a halogen, a precursor or a large ligand, or was on Mo or a silicide.", "A random 162 steps were searched again on PET-MAD alone, about three times as hard and from another seed. In rev-vdW-DF2 its top was over 0.1 eV lower (about 14% of a typical barrier) in 24, and that much higher in 11. Only 10 of the lower ones were converged saddles that lead to the products, and those were at most 0.5 eV lower.", "As a test of the program alone, VASP made r²SCAN+rVV10 single points on the same structures for 1099 steps of smaller fragments without spin. Its barriers differed from our DFT code's by a mean 0.004 eV (0.6% of their mean size), and by at most 0.03."], "outcome": "The top is a saddle that was converged on DFT's forces, with a negative curvature along its mode. DFT relaxations from its two sides gave the structures before and after it. Those could stop at 0.05 eV/Å, so either may be a shelf and no true minimum.", "top_above_the_reactants_eV": {"rev-vdW-DF2": 0.57, "r²SCAN+rVV10": 0.64, "optB88-vdW": 0.6, "RPBE": 0.65, "range": "0.08 eV, 13% of their mean size (0.07 eV without RPBE)"}, "reaction_energy_eV": {"rev-vdW-DF2": -0.46, "r²SCAN+rVV10": -0.5, "optB88-vdW": -0.43, "RPBE": -0.36, "range": "0.14 eV, 32% of their mean size (0.07 eV without RPBE)", "signs": "agree"}, "rates": {"about": "By transition-state theory, at kT/h over the highest in free energy of the top and the two sides, with no tunnelling, diffusion or count of equivalent paths. Where two fragments meet, a constant is per site, and is to be multiplied by both coverages. The adsorbate's atoms vibrate harmonically on a rigid slab, with imaginary modes and those under 50 cm⁻¹ raised to that, which understates the entropy of what is loosely bound.", "°C": [200, 300, 400], "forward": {"rev-vdW-DF2_zero_point_change_to_the_top_eV": -0.02, "rev-vdW-DF2_prefactor_over_the_top_at_300_°C_per_s": "3.8e+12", "log10_rate_constant_per_s": {"rev-vdW-DF2": [6.6, 7.7, 8.4], "r²SCAN+rVV10": [5.9, 7.1, 7.9], "optB88-vdW": [6.4, 7.5, 8.2], "RPBE": [5.8, 7.0, 7.9], "range": [0.8, 0.7, 0.5], "range_without_RPBE": [0.7, 0.6, 0.5]}}, "backward": {"rev-vdW-DF2_zero_point_change_to_the_top_eV": -0.01, "rev-vdW-DF2_prefactor_over_the_top_at_300_°C_per_s": "4.1e+12", "log10_rate_constant_per_s": {"rev-vdW-DF2": [1.7, 3.6, 5.0], "r²SCAN+rVV10": [0.6, 2.7, 4.2], "optB88-vdW": [1.9, 3.7, 5.1], "RPBE": [2.0, 3.9, 5.2], "range": [1.4, 1.2, 1.0], "range_without_RPBE": [1.3, 1.0, 0.9]}}}, "in_rev-vdW-DF2": {"apart": {"SiBrCl*": "Si to 2 Mo", "Br*": "Br to 2 Mo", "SiCl*": "Si to 2 Mo and 1 Si"}, "along_the_path": {"before": {"eV_against_the_top_on_the_structures_mesh": -0.54, "parting_Si2–Br3_Å": 2.27, "bonded": "Si to 2 Mo"}, "top": {"eV_against_the_top_on_the_structures_mesh": 0.0, "parting_Si2–Br3_Å": 2.73, "bonded": "Si to 2 Mo and 1 Si; Br to 1 Si"}, "after": {"eV_against_the_top_on_the_structures_mesh": -0.98, "parting_Si2–Br3_Å": 4.45, "bonded": "Si to 2 Mo and 1 Si; Br to 2 Mo"}}, "at_the_top": {"bonds_to_the_slab_Å": {"Si2–Mo(s)": [2.45, 2.45], "Si2–Si(s)": [2.83], "Br3–Si(s)": [2.8]}, "own_bonds_Å": {"Cl1–Si2": 2.07, "Si2–Br3": 2.73}, "bader_charge_e": -0.42, "bader_charges_e": {"Cl1": -0.72, "Si2": 0.8, "Br3": -0.5}, "work_function_eV": {"clean": 4.92, "with_it": 5.16}, "d_band_centre_of_the_bonded_atoms_when_clean_eV": -0.32, "largest_move_of_a_slab_atom_Å": 0.18, "wavenumbers_cm-1": "97i 51 59 66 94 139 222 248 550", "structure_Å": "Cl1 0.00 0.00 3.08; Si2 0.39 -0.36 1.08; Br3 2.36 -2.19 1.62; Si(s) 1.75 -1.62 -1.06; Mo(s) 0.97 1.03 -0.86; Mo(s) -0.95 -1.04 -0.86"}}, "run_times": ["a search for a fragment's poses with the learned potential PET-MAD (57 atoms): 277 s on 16 vCPUs (Intel Xeon).", "a search for a step's saddles with the learned potential PET-MAD (57 atoms): 409 s on 16 vCPUs (AMD EPYC).", "rev-vdW-DF2 search for a saddle and its ends in our DFT code, with the learned potential PET-MAD choosing the steps (57 atoms): 470 s on 16 vCPUs (Intel Xeon).", "rev-vdW-DF2 relaxation of a slab in our DFT code (54 atoms): 20 s on 16 vCPUs (AMD EPYC).", "rev-vdW-DF2 single point on a slab in our DFT code, with a search for lower electronic states, 3 runs (54 to 57 atoms): 17 to 327 s each on 16 vCPUs (AMD EPYC, Intel Xeon).", "r²SCAN+rVV10 single point on a slab in our DFT code, with a search for lower electronic states, 2 runs (54 to 57 atoms): 51 to 152 s each on 16 vCPUs (AMD EPYC, Intel Xeon).", "optB88-vdW single point on a slab in our DFT code, with a search for lower electronic states, 2 runs (54 to 57 atoms): 41 to 63 s each on 16 vCPUs (Intel Xeon).", "RPBE single point on a slab in our DFT code, with a search for lower electronic states, 2 runs (54 to 57 atoms): 20 to 41 s each on 16 vCPUs (AMD EPYC, Intel Xeon).", "searches for saddles and their ends with a learned potential, and not DFT (57 atoms): 20 s on one shared H100.", "rev-vdW-DF2 force constants of an adsorbate by finite differences in our DFT code (57 atoms): 153 s on 16 vCPUs (AMD EPYC)."]}